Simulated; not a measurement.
{"property": "capture of carriers at a defect's level", "host": "α-quartz SiO₂", "formula": "SiO2", "space_group": "P3_221", "defect": "C on a site of O next to an interstitial K", "symbol": "C_O–K_i", "level": "(+1/0)", "method": "Every value is calculated by DFT, and not measured, in our plane-wave PAW DFT code. Each is under its method's name: the screened hybrid HSE06; DD-r²SCAN, which is r²SCAN with a share of 1/ε∞ = 0.417 of unscreened exact exchange; the middle-range hybrid HISS; or plain r²SCAN, whose gap is too narrow. The cell has 144 sites, on r²SCAN's lattice, with one mean-value k-point and smooth cutoffs centred on 510 eV (HSE06 and HISS) and 540 eV (DD-r²SCAN and r²SCAN). Each charge's start came from a search of many sites, shapes and spins in r²SCAN and HSE06, on an earlier build. HSE06 relaxed those starts. To find two states that a downhill path joins, one charge's structure is then given the other charge and relaxed. Each method relaxed both states at those spins, and followed each along the line through the minima, with closed shells kept unpolarised. Lower electronic states were searched for at both minima's structures, and not at the other points. The points take a looser SCF tolerance than the default, which moved a test's energy by under 0.2 meV. Where the carrier leaves its orbital on the defect, the difference of the two curves is extended as a straight line. Levels have Kumagai and Oba's correction (Phys. Rev. B 89, 195205), and count from that method's own band edges. The ions beyond the cell are added, as a second vibration that a point charge displaces, to the relaxation energies, Huang–Rhys factors, light, barriers and cross-sections. Cross-sections follow Alkauskas, Yan and Van de Walle (Phys. Rev. B 90, 075202), on each method's anharmonic curves. All take HSE06's electron–phonon coupling with the bands within 26 meV of the edge, uncorrected for the cell's charge, and a point charge's Sommerfeld factor at HSE06's harmonic mean mass. That analysis is by our own code. There is no spin–orbit coupling, dispersion term, vibrational entropy or narrowing of the gap by vibrations.", "lab_check": {"result": "This kind missed most of the marks that were set before it was compared with measurements. Only its levels passed. The figures are HSE06's, mostly for Si, Ge and GaN, and no gate oxide or silicon nitride was checked.", "levels": "Passed in HSE06 and DD-r²SCAN, and missed in the other two. 55 of 57 were found, and missed by 0.13 eV on average (10% of the gap), and by up to 0.67. DD-r²SCAN's missed by 0.13, HISS's by 0.18 and r²SCAN's by 0.28. Differences within a host missed by 0.14 eV, which is 90% of their mean size, though those over 0.2 eV had the right sign in 93% of pairs. The only three in oxides (Ga₂O₃ and ZnO) were all about 0.4 eV too shallow (34 to 71% of their depth). HSE06's gaps of GaN and AlN are 8% too narrow, and the other hybrids' 5 to 16% too wide. Oxides' gaps may be further off.", "relaxation_energies": "Missed. 20 were too large by 0.17 eV on average (53% of the measured mean), as an offset and not a factor, and the other hybrids' were larger still. In GaN about 0.07 eV of that comes from how the measured ones are defined. Changes within a host were good to 28%, and those over 0.1 eV had the right sign in 96% of pairs. Ten phonon energies were 37% too low, largely as they leave out the ions beyond the cell.", "light": "Missed. All 16 energies were too low, by 0.45 eV on average (17%; DD-r²SCAN's missed by 12% and HISS's by 11%) and by up to 1.3 in ZnO, though changes over 0.2 eV within a host all had the right sign. Ten widths in GaN were within 11% on average, but their order was unreliable.", "cross_sections": "Missed badly. 30 of 44 got a value. The 16 that release under three times their relaxation energy were off by a median factor of 10, and by up to 10⁵. The other 14 were off by a median factor of about 6,000, and by up to 10¹⁰ or more, nearly all too low, as were all 7 at attractive centres.", "barriers": "Missed. The cross-sections' own had a value for only 11, which missed by 0.02 eV on average, or as much as their size. Of the 16 classical barriers on the curves, 8 were under 0.1 eV, and the rest were 0.12 to 2.3 eV. So a high barrier or a small cross-section here doesn't show that the real capture is slow."}, "known_error": "A random sample, of 69 levels of 25 defects, was repeated in HSE06 in a cell about twice as large, at one k-point. In gaps over 2 eV the levels moved by 0.3% of the gap on average, the relaxation energies by 1.5% of their mean and the barriers by 5% of theirs. In narrower gaps those were 1.3%, 7% and 27%, the last mostly in a few cases. Cross-sections typically moved under twofold, but at worst by over 10⁵ (in Ge). By the later, fuller set of those repeats, about one in nine distances between the minima, and one in seven Huang–Rhys factors, moved by 10% or more. Searching 26 crossings in all coordinates changed their barriers by about 20% of their mean, and lowered 5 by over 0.1 eV. In a small cell, VASP's HSE06 repeated 172 sums of the two relaxation energies to 0.3% of their mean in the wider gaps, and to 0.5% in the narrower. In one more it ended in another electronic state, and was 55% higher. A barrier that rests on an extended curve is rough. Searching 61 defects again, with three times the random moves, found a lower state at 7 of their 183 stable charges (4%).", "definitions": "Q is the mass-weighted distance along the straight line from the higher charge's minimum (x = 0) to the lower's (x = 1). A charge's relaxation energy is its energy at the other's structure above its own minimum. Its phonon energy is from the cell's curvature along Q about that minimum, and its Huang–Rhys factor counts the phonons in its relaxation. A barrier on the curves is the least classical energy at which the two states meet, with the carrier at its band's edge. Tunnelling or a crossing off the line can make a real activation energy far lower, and a repulsive centre's field adds to it. Marcus's is (released − λ)²/4λ, for the mean relaxation energy λ, where the two are within twofold. A capture is inverted if it releases more than the final charge's relaxation energy. Light's energies are vertical ones, between the level and that band's edge. They're given where they lie in the gap and both charges keep the carrier on the defect, and don't show that it glows. A width is at half height, for a Gaussian. It takes one vibration along the line for all those in the cell, and so is narrower than they would give wherever soft and stiff ones both take part. A cross-section is for direct capture by many phonons alone, into one final structure, and is the coefficient over √(3kT/m), with the density-of-states mass. It leaves out capture through excited or hydrogen-like states, other vibrations, Auger capture and light, so a real one can be far larger. The carrier is taken to be in its band, though many oxides trap holes by themselves. A host's atom between the sites, with an empty site beside it, has sometimes just swung aside by about 1 Å, with its bonds whole. A small v is a vacancy.", "notes_with_values_in_HSE06_unless_they_name_another_method": ["Some of these results are doubtful; see the notes after them."], "band_gap_eV": {"HSE06": 7.82, "DD-r²SCAN": 10.58, "HISS": 8.97, "r²SCAN": 6.61}, "level_above_valence_band_eV": {"HSE06": 4.12, "DD-r²SCAN": 6.01, "HISS": 4.96, "r²SCAN": 3.25}, "distance_between_the_minima_u½Å": {"HSE06": 2.78, "DD-r²SCAN": 3.15, "HISS": 2.98, "r²SCAN": 2.64}, "longest_move_of_an_atom_Å": {"HSE06": 0.21, "DD-r²SCAN": 0.26, "HISS": 0.24, "r²SCAN": 0.18}, "part_of_each_relaxation_energy_from_ions_beyond_the_cell_eV": 0.33, "states": [{"charge": 1, "net_spin_μB": 2, "structure_in_HSE06": "One K lies between the sites, with 6 O at 2.43 to 2.85 Å, 1 C at 2.74 Å and 4 Si at 2.93 to 3.09 Å. One C lies on a 2-fold site of O, with 2 Si at 1.82 Å and 1 K at 2.74 Å. Those two atoms are 2.74 Å apart.", "relaxation_energy_eV": {"HSE06": 1.26, "DD-r²SCAN": 1.3, "HISS": 1.3, "r²SCAN": 1.22}, "phonon_energy_meV": {"HSE06": 32, "DD-r²SCAN": 28, "HISS": 30, "r²SCAN": 32}, "Huang_Rhys_factor": {"HSE06": 32.0, "DD-r²SCAN": 37.0, "HISS": 35.0, "r²SCAN": 30.0}}, {"charge": 0, "net_spin_μB": 1, "structure_in_HSE06": "One K lies between the sites, with 7 O at 2.43 to 2.99 Å, 1 C at 2.60 Å and 4 Si at 2.84 to 3.13 Å. One C lies on a 2-fold site of O, with 2 Si at 1.76 Å and 1 K at 2.60 Å. Those two atoms are 2.60 Å apart. Only an atom's twelve nearest neighbours are counted, and others may be as near as the last.", "relaxation_energy_eV": {"HSE06": 1.21, "DD-r²SCAN": 1.24, "HISS": 1.23, "r²SCAN": 1.19}, "phonon_energy_meV": {"HSE06": 33, "DD-r²SCAN": 30, "HISS": 31, "r²SCAN": 34}, "Huang_Rhys_factor": {"HSE06": 30.0, "DD-r²SCAN": 33.0, "HISS": 32.0, "r²SCAN": 28.0}}], "electron_capture": {"reaction": "C_O–K_i(+1) + e⁻ → C_O–K_i(0)", "centre": "attractive", "energy_released_eV": {"HSE06": 3.7, "DD-r²SCAN": 4.57, "HISS": 4.01, "r²SCAN": 3.36}, "barrier_rests_on_an_extended_curve_in": "HSE06 and r²SCAN", "barrier_on_the_curves_eV": {"DD-r²SCAN": "over 2.5"}, "Marcus's_barrier_eV": {"HSE06": 1.23, "DD-r²SCAN": 2.14, "HISS": 1.49, "r²SCAN": 0.96}, "emitted_light_eV": {"HSE06": 2.49, "DD-r²SCAN": 3.33, "HISS": 2.78, "r²SCAN": 2.17}, "its_width_at_0_K_eV": {"DD-r²SCAN": 0.58, "HISS": 0.59}, "absorbed_light_that_frees_the_carrier_eV": {"HSE06": 4.97, "DD-r²SCAN": 5.87, "HISS": 5.31, "r²SCAN": 4.58}, "doubts_on_the_cross_section": "In HSE06 the capture releases over three times its relaxation energy, where one vibration gives far too little, and other routes usually take over. An attractive centre often captures much faster through its hydrogen-like states.", "direct_multiphonon_cross_section_at_300_K_cm²": {"HSE06": 8.1e-24, "DD-r²SCAN": "under 1e-24", "HISS": "under 1e-24", "r²SCAN": 7e-22}, "in_HSE06": {"coupling_eV_per_u½Å": 0.0065, "coupling_taken_at": "C_O–K_i(0)", "Sommerfeld_factor_at_300_K": 25.0, "coefficient_at_300_K_cm³_per_s": 1.3e-16, "cross_section_cm²": {"150 K": 1.8e-24, "450 K": 6.3e-23}, "its_activation_energy_near_300_K_eV": 0.1}}, "hole_capture": {"reaction": "C_O–K_i(0) + h⁺ → C_O–K_i(+1)", "centre": "neutral", "energy_released_eV": {"HSE06": 4.12, "DD-r²SCAN": 6.01, "HISS": 4.96, "r²SCAN": 3.25}, "barrier_on_the_curves_eV": {"DD-r²SCAN": "over 2.5", "HISS": "over 2.5"}, "Marcus's_barrier_eV": {"HSE06": 1.68, "DD-r²SCAN": "over 2.5", "HISS": "over 2.5", "r²SCAN": 0.86}, "emitted_light_eV": {"HSE06": 2.86, "DD-r²SCAN": 4.71, "HISS": 3.66, "r²SCAN": 2.03}, "its_width_at_0_K_eV": {"HSE06": 0.62, "DD-r²SCAN": 0.62, "HISS": 0.62, "r²SCAN": 0.62}, "absorbed_light_that_frees_the_carrier_eV": {"HSE06": 5.33, "DD-r²SCAN": 7.25, "HISS": 6.2, "r²SCAN": 4.44}, "doubts_on_the_cross_section": "In HSE06 the capture releases over three times its relaxation energy, where one vibration gives far too little, and other routes usually take over.", "direct_multiphonon_cross_section_at_300_K_cm²": {"HSE06": "under 1e-24", "DD-r²SCAN": "under 1e-24", "HISS": "under 1e-24", "r²SCAN": 1.2e-22}, "in_HSE06": {"coupling_eV_per_u½Å": 0.015, "coupling_taken_at": "C_O–K_i(0)", "Sommerfeld_factor_at_300_K": 1.0}}, "agreement_between_methods": {"the_level_lies": {"in the gap's upper half": "HSE06, DD-r²SCAN and HISS", "in the gap's lower half": "r²SCAN"}, "the_lower_barrier_on_the_curves_is": {"the electron's": "HSE06 and HISS", "neither, within 0.05 eV or both too high": "DD-r²SCAN and r²SCAN"}, "the_electron's_capture_is": {"inverted": "HSE06, DD-r²SCAN, HISS and r²SCAN"}, "the_hole's_capture_is": {"inverted": "HSE06, DD-r²SCAN, HISS and r²SCAN"}, "range_of_λ_among_the_hybrids_as_percent_of_its_mean": 2}, "atoms_in_HSE06": {"orbital_that_takes_the_carrier": "By Löwdin's projections at x = 0.5 and one k-point, which can make like atoms differ, it has 78% on C1 (mostly p), and 0% on the half of the atoms that is furthest from the defect.", "bonds_and_near_distances_that_change_most_Å_from_+1_to_0": ["O5–K1 3.213 → 3.434", "O4–K1 3.195 → 2.994", "K1–C1 2.742 → 2.597", "O3–K1 3.279 → 3.365", "O2–K1 2.599 → 2.680", "Si2–C1 1.824 → 1.757"], "columns": "atom | place at x = 0, in Å from the defect's middle | move to x = 1, in Å | moments at x = 0 and 1, in μB | Bader charges likewise", "nearest_atoms": ["K1 | -0.32 0.60 1.19 | -0.06 -0.03 -0.20 | 0.06 0.06 | 0.84 0.82", "C1 | 0.32 -0.60 -1.19 | 0.09 0.14 -0.07 | 1.40 0.64 | -1.51 -2.15", "Si1 | -1.35 -0.78 -1.88 | 0.12 0.02 0.04 | 0.15 0.09 | 3.27 3.23", "O1 | 1.99 -0.13 1.04 | -0.08 -0.10 0.07 | 0.01 0.01 | -1.68 -1.68", "O2 | 1.47 2.08 2.36 | -0.08 -0.04 0.00 | 0.00 0.00 | -1.68 -1.68", "O3 | 0.81 -2.44 0.74 | 0.08 -0.10 -0.02 | 0.04 0.00 | -1.67 -1.69", "O4 | -2.31 -1.14 -0.61 | 0.03 0.01 0.01 | 0.03 0.01 | -1.67 -1.68", "O5 | -0.05 -0.49 4.20 | 0.02 0.01 0.04 | 0.00 0.00 | -1.67 -1.67"]}, "curves_in_HSE06": {"columns": "x | Q in u½Å | the cell's energy in eV above its own minimum, of C_O–K_i(+1) | of C_O–K_i(0). Brackets mark a point that the curve leaves out, as one charge's electrons are changing their state there or before it, and a dash one that wasn't obtained.", "points": ["-1.70 | -4.74 | 2.596 | (5.940)", "-1.25 | -3.46 | 1.397 | (4.124)", "-0.81 | -2.25 | 0.597 | (2.700)", "-0.39 | -1.08 | 0.139 | (1.612)", "0.00 | 0.00 | 0.000 | (0.879)", "0.25 | 0.69 | 0.058 | 0.528", "0.50 | 1.39 | 0.232 | 0.241", "0.75 | 2.08 | 0.523 | 0.061", "1.00 | 2.78 | 0.932 | 0.000", "1.38 | 3.83 | 1.777 | 0.143", "1.77 | 4.93 | 2.948 | 0.603", "2.18 | 6.05 | 4.438 | 1.402", "2.60 | 7.22 | 6.307 | 2.601"]}, "host_crystal": {"primitive_cell_Å": ["4.9192 0.0000 0.0000", "-2.4596 4.2602 0.0000", "0.0000 0.0000 5.4160"], "supercell_matrix": [[-2, 1, 0], [-2, -3, 0], [2, 1, 2]], "nearest_image_Å": 13, "means_over_directions_in_r²SCAN": {"optical_permittivity": 2.4, "static_permittivity": 4.5, "mean_longitudinal_optical_phonon_meV": 124}, "masses_of_one_band_and_valley_in_HSE06": {"electron": {"density_of_states": 0.49, "harmonic_mean": 0.49}, "hole": {"density_of_states": 4.2, "harmonic_mean": 3.0}}}, "notes_on_the_results": {"notes_with_values_in_HSE06_unless_they_name_another_method": ["This C_O–K_i(0) lies 0.71 eV above the lowest that was found at that charge, and so is metastable. The level between the two charges' lowest states is at 3.41 eV from the valence band's edge.", "In HSE06 and r²SCAN the carrier changes its orbital on the defect between the minima. The curves keep to one orbital, so barriers beyond that change are less sure.", "A level that involves a strongly relaxed state can depend on the cell. "]}, "run_times": ["HSE06 relaxation and search for lower electronic states in our DFT code, 4 runs (145 atoms): 19 to 52 s each on one H100.", "HSE06 in our DFT code: both charges' relaxations, the points of both curves, and the searches for lower electronic states (145 atoms): 180 s on one H100.", "HSE06 relaxation of the perfect supercell, and band edges in the primitive cell, in our DFT code (144 atoms): 15 s on one H200.", "HSE06 electron–phonon couplings with the band edges in our DFT code (145 atoms): 150 s on one H100.", "DD-r²SCAN in our DFT code: both charges' relaxations, the points of both curves, and the searches for lower electronic states (145 atoms): 274 s on one H100.", "DD-r²SCAN relaxation of the perfect supercell, and band edges in the primitive cell, in our DFT code (144 atoms): 14 s on one H200.", "HISS in our DFT code: both charges' relaxations, the points of both curves, and the searches for lower electronic states (145 atoms): 246 s on one H100.", "HISS relaxation of the perfect supercell, and band edges in the primitive cell, in our DFT code (144 atoms): 24 s on one H200.", "r²SCAN in our DFT code: both charges' relaxations, the points of both curves, and the searches for lower electronic states (145 atoms): 970 s on 32 vCPUs (Intel Xeon 6975P-C).", "r²SCAN relaxation of the perfect supercell, and band edges in the primitive cell, in our DFT code (144 atoms): 10 s on 32 vCPUs (AMD EPYC)."]}